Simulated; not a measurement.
{"formula": "Rb3AgPu2O9", "space_group": "P-3m1", "property": "relaxed structure and formation energy", "method": {"name": "r²SCAN", "program": "dft", "known_error": "On compounds of Pa to Cm in our tests, with or without rVV10, it missed over 50 measured formation enthalpies by 0.07 to 0.08 eV per atom and 147 volumes by 2.2% on average."}, "notes": ["A learned potential took the relaxation's first steps, and DFT finished it. No distortion of lower symmetry was looked for, except any that an order of spins or orbitals brings, so the crystal may be unstable against one.", "The values with spin–orbit coupling rest on a further run, with no atom moved and the spins started along c. All the others leave it out. With Pa to Cm we haven't tested the coupling's effect on the formation energy against measurement, and it can differ much between functionals and between programs.", "The hull is built from a list of measured and predicted phases of these elements, in the same method. Most of those were relaxed by a learned potential and then loosely by DFT, which in a few left the potential's cell as it was.", "In our tests the cohesive energies of 22 transition metals missed by 0.4 eV per atom on average, and a compound carries its elements' errors in proportion.", "In our tests the cohesive energies of Th to Cm missed by up to 1 eV per atom.", "The density takes Pu's mass number as 244.", "A label such as Rb1 counts that element's sites, in the structure's order.", "The formation energy is relative to bcc Rb, fcc Ag, distorted δ-Pu (not its usual form, antiferromagnetic in r²SCAN, unlike the real metal) and O₂ molecules.", "Our list of phases has no other structure of this formula, so none was compared.", "A partly filled 5f shell has several states in r²SCAN, and a calculation can end in one that is up to 0.1 eV per atom above the lowest, with another gap and another ranking of the magnetic orders.", "The moments on plutonium are the spins alone, without the orbital moment, which opposes the spin and is usually as large or larger. The real moments on plutonium, and their order, may be quite different, or they may vanish.", "Plutonium has no stable isotope, so this crystal is radioactive.", "With spin–orbit coupling a gap in r²SCAN is usually too narrow, so it needn't be nearer the real one than the gap without.", "r²SCAN can choose the wrong magnetic order, or give one to a crystal that really has none."], "structure": {"cell": {"a": 6.059, "c": 7.5}, "sites": [["Rb", "1a", 0, 0, 0], ["Rb", "2d", "1/3", "2/3", 0.3491], ["Ag", "1b", 0, 0, 0.5], ["Pu", "2d", "1/3", "2/3", 0.8396], ["O", "3e", 0.5, 0, 0], ["O", "6i", 0.183, 0.817, 0.6923]], "relaxed_in": "r²SCAN", "before_relaxation": {"source": "a calculated one from the Alexandria database", "space_group": "P-3m1", "cell": {"a": 6.148, "c": 7.618}, "sites": [["Rb", "1a", 0, 0, 0], ["Rb", "2d", "1/3", "2/3", 0.3502], ["Ag", "1b", 0, 0, 0.5], ["Pu", "2d", "1/3", "2/3", 0.8422], ["O", "3e", 0.5, 0, 0], ["O", "6i", 0.1839, 0.8161, 0.6949]]}}, "values": {"formation_energy_eV_per_atom": -2.096, "energy_above_hull_meV_per_atom": 38, "cohesive_energy_eV_per_atom": 4.57, "band_gap_eV": 1.13, "gap_is_direct": true, "least_direct_gap_eV": 1.13, "density_g_per_cm3": 6.94, "volume_Å3_per_atom": 15.9, "magnetic_order": "antiferromagnetic", "kind_of_order_is_decided_in_this_method": true, "net_moment_μB_per_formula_unit": 0.0, "formation_energy_with_spin_orbit_eV_per_atom": -2.17, "band_gap_with_spin_orbit_eV": 0.86, "dimensions_of_bonding": 3, "is_polar": false, "nearest_neighbours_Å": {"Pu–O": 1.93, "Ag–O": 2.4, "Rb–O": 3.0}, "neighbours": {"Rb1": "12 O (6 at 3.00 and 6 at 3.03 Å) [RbO₁₂ cuboctahedron]", "Rb2": "12 O (3 at 3.02, 6 at 3.05 and 3 at 3.15 Å) [RbO₁₂ cuboctahedron]", "Ag": "6 O at 2.40 Å [AgO₆ octahedron]", "Pu": "6 O (3 at 1.93 and 3 at 2.12 Å) [PuO₆ octahedron, uneven bonds]", "O1": "2 Pu at 2.12 Å (180° apart) and 4 Rb (2 at 3.03 and 2 at 3.15 Å)", "O2": "1 Pu at 1.93 Å, 1 Ag at 2.40 Å and 4 Rb (1 at 3.00, 1 at 3.02 and 2 at 3.05 Å)"}, "shortest_distances_of_other_pairs_Å": {"Rb–Ag": 3.68, "Rb–Pu": 3.68}, "lowest_mixture_of_other_formulas": [{"formula": "Rb2PuO4", "space_group": "I4/mmm", "share_of_atoms": 0.467, "formation_energy_eV_per_atom": -2.46, "structure_is_from": "the Materials Project"}, {"formula": "RbPuO4", "space_group": "P2_1/c", "share_of_atoms": 0.4, "formation_energy_eV_per_atom": -2.411, "structure_is_by_analogy": true}, {"formula": "AgO", "space_group": "P2_1/c", "share_of_atoms": 0.133, "formation_energy_eV_per_atom": -0.156, "structure_is_from": "the Materials Project"}], "energy_above_that_mixture_meV_per_atom": 38}, "notes_on_the_results": {"notes": ["Through its 6 O, Ag shares corners with 6 Pu. Through its 6 O, Pu shares corners with 3 Ag and 3 Pu (Pu–O–Pu 180°). That count leaves out Rb.", "The band gap is direct, at A. The valence bands are as high at M, to within 0.01 eV. r²SCAN puts the filled 5f levels of plutonium too high and the empty ones too low, so the real gap may be much wider than r²SCAN's, as it was by 1.5 to 2 eV in our tests of three dioxides."]}, "run_times": {"relaxation_and_ground_state": ["The learned potential PET-OMat, first guess at the structure, which DFT may not use (15 atoms): 8 s on 4 vCPUs (Intel Xeon).", "r²SCAN single point, 9 runs: from 8 s (15 atoms, 36 k-points, light settings) to 65 s (15 atoms, 144 k-points, spin-polarised) on 4 vCPUs, summing to 5.0 min.", "r²SCAN single point, 12 runs (spin-polarised): from 11 s (15 atoms, 36 k-points, light settings) to 73 s (30 atoms, 18 k-points, light settings) on 16 vCPUs (Intel Xeon), summing to 6.1 min.", "r²SCAN relaxation (15 atoms, 36 k-points, spin-polarised, 6 steps): 22 s on 16 vCPUs (Intel Xeon).", "r²SCAN single point with band energies, 2 runs (15 atoms, 144 k-points, spin-polarised): 27 s (bands at 9 k-points) and 45 s (bands at 38 k-points) on 16 vCPUs (Intel Xeon).", "r²SCAN single point with band energies (15 atoms, 36 k-points, bands at 9 k-points, spin-polarised): 27 s on 4 vCPUs (AMD EPYC).", "r²SCAN+SOC single point with band energies, 2 runs (15 atoms, 36 k-points): 58 s (bands at 9 k-points) and 3.0 min (with a search for the band edges over many further k-points) on 16 vCPUs (Intel Xeon).", "Together these used 3.5 vCPU-hours."]}}